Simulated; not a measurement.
{"formula": "Y3CoAlS7", "space_group": "P6_3", "property": "surface energy and band edges", "of": {"face": "(1 0 -1 1)", "terminations": ["0.5 S (out of 2 S), with S at 0.16 Å beneath it as cut", "1.5 S (out of 2 S), with Y at 0.40 Å beneath it as cut"]}, "method": {"name": "r²SCAN on a slab", "program": "dft"}, "notes": ["The cut shares one plane's atoms unevenly between the two sides, and a face that ends in a whole plane can have very different values.", "The cut breaks 10.6 Y–S (2.75 to 2.99 Å), 3.0 Co–S (2.43 to 2.56 Å) and 1.0 Al–S (2.23 Å) bonds per nm², for the two new faces together.", "The slab's two sides differ, so its energy and stress are their means, and any pair of numbers is in the order of the terminations.", "The slab is bare and stoichiometric. A learned potential (PET-OMat) chose its cut and starting positions, from which r²SCAN relaxed it, with its middle held.", "The remaining notes are on the crystal's structure and ground state.", "r²SCAN can choose the wrong magnetic order, or give one to a crystal that really has none."], "caution": "Some of these results are doubtful; see the notes after them.", "structure": {"cell": {"a": 9.6, "c": 6.146}, "sites": [["Y", "6c", 0.1543, 0.3777, 0], ["Co", "2a", 0, 0, 0.3281], ["Al", "2b", "1/3", "2/3", 0.426], ["S", "2b", "1/3", "2/3", 0.7887], ["S", "6c", 0.0912, 0.5698, 0.2713], ["S", "6c", 0.1019, 0.2351, 0.5929]], "relaxed_in": "r²SCAN", "starting_structure": "a calculated one from the Materials Project", "slab": {"atoms": 240, "thickness_A": 24.7, "surface_cell": {"a": 11.39, "b": 17.74, "gamma": 79.3}}}, "values": {"mean_surface_energy_J_per_m2": null, "ionisation_energy_eV": null, "electron_affinity_eV": null}, "ground_state": {"method": "r²SCAN", "program": "dft", "energy_above_hull_meV_per_atom": 29, "magnetic_order": "antiferromagnetic", "kind_of_order_is_decided_in_this_method": false}, "notes_on_the_results": {"notes": ["More than 3.5 Å below the face, neighbouring atoms move 0.5 Å against each other as the slab relaxes, so it may no longer be a piece of this crystal. So its figures are unreliable, and none is given as a value.", "The remaining notes are on the crystal's structure and ground state.", "In its magnetic order, a distortion shifts atoms by up to 0.02 Å, which is averaged out in the structure that is given.", "Without a U, the gap in r²SCAN of a compound with moments on an open d shell can be several times too narrow."], "on_the_method": {"known_error": "None applies, since it gives no value."}}, "run_times": {"this_property": ["The learned potential PET-OMat, first guess at the structure, which DFT may not use (48 atoms): 8 s on 4 vCPUs (Intel Xeon).", "The learned potential PET-OMat, screening and relaxations of candidate slabs, 5 runs: from 9 s (at most 96 atoms) to 6.3 min (at most 200 atoms, 6 faces) on 16 vCPUs, summing to 16 min.", "r²SCAN relaxation in a fixed cell, 8 runs (spin-polarised, cell with vacuum): from 2.4 min (48 atoms, 12 k-points, 7 steps) to 20 min (144 atoms, 8 k-points, 6 steps) on 16 vCPUs (AMD EPYC), summing to 81 min.", "r²SCAN relaxation in a fixed cell (240 atoms, 4 k-points, spin-polarised, cell with vacuum, 7 steps): 19 min on 32 vCPUs (AMD EPYC).", "r²SCAN single point, 15 runs (spin-polarised): from 40 s (48 atoms, 6 k-points, cell with vacuum) to 27 min (48 atoms, 280 k-points) on 16 vCPUs (AMD EPYC), summing to 99 min.", "r²SCAN single point, 5 runs (240 atoms, spin-polarised, cell with vacuum): from 19 min (6 k-points) to 63 min (20 k-points) on 32 vCPUs (AMD EPYC), summing to 3.1 h.", "r²SCAN single point with band energies, 5 runs (spin-polarised): from 25 s (48 atoms, 8 k-points, bands at 1 k-point) to 18 min (144 atoms, 10 k-points, bands at 17 k-points, cell with vacuum) on 16 vCPUs (AMD EPYC), summing to 45 min.", "r²SCAN single point with band energies (240 atoms, 6 k-points, bands at 14 k-points, spin-polarised, cell with vacuum): 36 min on 32 vCPUs (AMD EPYC).", "HSE06 single point with band energies (48 atoms, 8 k-points, bands at 2 k-points, spin-polarised): 4.7 min on 32 vCPUs (AMD EPYC).", "HSE06 single point, 2 runs (48 atoms, 6 k-points, spin-polarised, cell with vacuum): 8.3 to 8.5 min each on 16 vCPUs (AMD EPYC).", "HSE06 single point (96 atoms, 3 k-points, spin-polarised, cell with vacuum): 12 min on 32 vCPUs (AMD EPYC).", "Together these used 206 vCPU-hours.", "These runs were for 6 cuts of its faces together."]}}